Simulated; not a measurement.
{"formula": "K2SO4", "space_group": "Pnma", "property": "the optical frequencies, with the atoms that move in each", "method": {"name": "lattice dynamics at Γ, starting from the crystal as relaxed in revPBE+D3", "program": "our DFT code", "run_in": "revPBE+D3", "as_run": ["Our DFT code calculated the vibrations at Γ by perturbation theory in revPBE+D3, for the relaxed crystal."], "in_general": "The harmonic frequencies at the zone centre of the primitive cell are calculated in the ground state's own method and magnetic order, for a metal or an insulator. They leave out the longitudinal shift, anharmonicity and the rest of the zone, so they can't show that a crystal is stable. Against 15 or more crystals' measurements, r²SCAN's and HSE06's highest frequency was typically 2 or 3% off, more if soft. Our DFT code gives the force constants, or VASP the forces on displaced atoms, from which our own scripts take them. The scripts impose the crystal's symmetry and the acoustic sum rule, and find the modes."}, "notes": ["Our DFT code calculated the vibrations at Γ by perturbation theory in revPBE+D3, for the relaxed crystal."], "structure": {"cell": {"a": 7.549, "b": 5.812, "c": 10.173}, "sites": [["K", "4c", 0.0109, 0.25, 0.2013], ["K", "4c", 0.3278, 0.25, 0.911], ["S", "4c", 0.2672, 0.25, 0.5802], ["O", "4c", 0.2008, 0.25, 0.4406], ["O", "4c", 0.465, 0.25, 0.5831], ["O", "8d", 0.198, 0.039, 0.6485]], "relaxed_in": "revPBE+D3", "starting_structure": "a measured one from the Crystallography Open Database"}, "values": {"lowest_optical_vibration_at_Γ_in_cm⁻¹": 43, "highest_vibration_at_Γ_without_the_longitudinal_shift_in_cm⁻¹": 1118}, "notes_on_the_results": {"notes": ["Optical vibrations at Γ in cm⁻¹, each with the element that has the largest share of its kinetic energy: 43 (69% O), 44 (59% O), 64 (58% O), 65 (42% O), 72 (53% O), 76 (89% O), 79 (86% O), 79 (53% O), 85 (54% O), 92 (41% O), 94 (85% O), 97 (78% K), 97 (92% O), 99 (47% O), 101 (67% K), 104 (86% K), 105 (62% K), 106 (70% O), 106 (77% K), 109 (69% O), 112 (43% O), 115 (48% K), 117 (55% K), 117 (63% K), 118 (66% K), 119 (64% K), 127 (76% K), 128 (48% O), 130 (83% K), 132 (88% O), 134 (60% K), 135 (53% K), 136 (60% K), 138 (47% K), 139 (56% K), 141 (43% K), 148 (70% K), 149 (46% K), 153 (73% K), 154 (71% K), 160 (63% K), 163 (74% K), 166 (53% K), 177 (91% K), 180 (83% K), 420 (100% O), 422 (100% O), 422 (100% O), 423 (100% O), 426 (100% O), 428 (100% O), 429 (100% O), 430 (100% O), 576 (77% O), 578 (78% O), 580 (77% O), 580 (77% O), 580 (79% O), 582 (77% O), 583 (78% O), 584 (78% O), 585 (80% O), 586 (78% O), 590 (79% O), 595 (81% O), 932 (100% O), 933 (100% O), 933 (100% O), 934 (100% O), 1039 (54% O), 1051 (55% O), 1051 (54% O), 1053 (55% O), 1054 (54% O), 1057 (55% O), 1058 (55% O), 1076 (56% O), 1097 (55% O), 1098 (54% O), 1113 (55% O), 1118 (54% O). In a polar crystal these are the transverse frequencies.", "Each element's frequency in cm⁻¹, if one of its atoms moved in every primitive cell, all in step, with the other atoms held, as a root mean square over sites and directions: K 127, S 774 and O 575. The root mean square of all the frequencies at Γ, with the three acoustic ones as zero, is 528 cm⁻¹."]}, "run_times": {"this_calculation": ["Our DFT code, revPBE+D3 DFPT Γ-point phonons with their ground state (28 atoms, 24 k-points): 2.5 min on 16 vCPUs (AMD EPYC)."]}}